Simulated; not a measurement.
{"formula": "Cs3Sb2Br9", "space_group": "P-3m1", "property": "dielectric response", "method": {"name": "r²SCAN perturbation theory for the field, and r²SCAN+rVV10 finite displacements for the vibrations, at 0 K", "program": "dft", "known_error": "In our tests against measurements, in r²SCAN, electronic permittivities of main-group and closed-shell compounds were typically 4% too high (65 crystals), and static ones under 20 were 4% off (85, mostly measured at room temperature)."}, "notes": ["The indices and the reflectance, at normal incidence, hold well below the gap and above the vibrations, and the polarisability is by Clausius and Mossotti's relation. A single permittivity is a mean over directions, and the single index and the reflectance follow from the mean electronic permittivity. The principal indices are listed lowest first, and the birefringence is their spread.", "Tensors have x along a and y in the plane of a and b, and a Born tensor is that of the atom at its site's listed position, with a row for each direction of the field. An element's sites are numbered in the structure's order.", "The listed frequencies are harmonic, at Γ and transverse, with each degenerate set given once. Stability away from Γ wasn't calculated.", "The values leave out spin–orbit coupling.", "The remaining notes are on the crystal's structure and ground state.", "The gap of a halide in r²SCAN+rVV10 is typically 25 to 35% too narrow, by our tests.", "With spin–orbit coupling a gap in r²SCAN+rVV10 is usually too narrow, so it needn't be nearer the real one than the gap without."], "structure": {"cell": {"a": 7.829, "c": 9.668}, "sites": [["Cs", "1a", 0, 0, 0], ["Cs", "2d", "1/3", "2/3", 0.3305], ["Sb", "2d", "1/3", "2/3", 0.8087], ["Br", "3e", 0.5, 0, 0], ["Br", "6i", 0.1676, 0.8324, 0.6602]], "relaxed_in": "r²SCAN+rVV10", "starting_structure": "a measured one from the Crystallography Open Database"}, "values": {"static_permittivity": 11.0, "electronic_permittivity": 4.27, "ionic_permittivity": 6.73, "refractive_index": 2.07, "principal_refractive_indices": [2.055, 2.072, 2.072], "birefringence": 0.017, "reflectance_below_the_gap": 0.121, "electronic_polarisability_Å3_per_formula_unit": 63.9, "static_permittivity_tensor": [[11.3, 0, 0], [0, 11.3, 0], [0, 0, 10.5]], "electronic_permittivity_tensor": [[4.29, 0, 0], [0, 4.29, 0], [0, 0, 4.22]], "born_charges_e": [{"site": "Cs1", "mean": 1.28, "tensor": [[1.48, 0, 0], [0, 1.48, 0], [0, 0, 0.88]]}, {"site": "Cs2", "mean": 1.33, "tensor": [[1.22, 0, 0], [0, 1.22, 0], [0, 0, 1.53]]}, {"site": "Sb", "mean": 4.64, "tensor": [[4.65, 0, 0], [0, 4.65, 0], [0, 0, 4.6]]}, {"site": "Br1", "mean": -1.69, "tensor": [[-0.66, 0, 0], [0, -2.71, -1.89], [0, -1.19, -1.71]]}, {"site": "Br2", "mean": -1.35, "tensor": [[-1.76, 0.69, -0.88], [0.69, -0.97, 0.51], [-1.01, 0.58, -1.33]]}], "infrared_active_frequencies_cm-1": [26, 34, 42, 46, 47, 56, 73, 76, 77, 82, 126, 149, 174, 178], "permittivity_that_each_adds": [0.41, 0.01, 0.08, 1.57, 1.05, 0.05, 0.05, 0.08, 0.04, 0.0, 1.77, 0.78, 0.69, 0.16], "other_optical_frequencies_cm-1": [28, 31, 39, 42, 42, 55, 70, 75, 89, 107, 180, 210], "highest_polar_longitudinal_frequency_cm-1": 206}, "measured": ["Measured: highest zone-centre phonon 210.9 cm⁻¹ (trigonal layered halide perovskite, powder, Raman scattering).", "Measured: highest zone-centre phonon 210 cm⁻¹ (layered vacancy-ordered perovskite, powder, 300 K, Raman spectroscopy)."], "ground_state": {"method": "r²SCAN+rVV10", "program": "dft", "energy_above_hull_meV_per_atom": 0, "magnetic_order": "none"}, "notes_on_the_results": {"notes": ["Of the 6.73 that the ions add to the mean permittivity, 1.77 comes from the vibration at 126 cm⁻¹ (kinetic energy 73% Br and 27% Sb), 1.57 from that at 46 cm⁻¹ (69% Cs, 20% Br and 12% Sb) and 1.05 from that at 47 cm⁻¹ (76% Cs and 18% Br). The lowest vibration that adds 0.1 or more is at 26 cm⁻¹ (89% Br and 11% Cs), and adds 0.41. The polar vibrations' mean frequency, weighted by what each adds and taken over inverse squares, is 57 cm⁻¹.", "The lowest optical vibration's kinetic energy is 89% Br and 11% Cs, and the highest one's 57% Br and 42% Sb.", "The structure's symmetry forbids piezoelectricity."]}, "run_times": {"this_property": ["r²SCAN+rVV10 finite-difference Γ-point phonons with their ground state (14 atoms, 36 k-points): 34 s on 16 vCPUs (AMD EPYC).", "r²SCAN DFPT permittivity and Born charges with their ground state (14 atoms, 36 k-points, further k-points of its own for the field's response): 20 s on 16 vCPUs (AMD EPYC).", "Together these used 14 vCPU-minutes."]}}